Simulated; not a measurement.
{"formula": "LaAt3", "space_group": "Cmcm", "property": "effective masses", "method": {"name": "r²SCAN+rVV10 without spin–orbit coupling or phonons, as the bare bands' conductivity masses, averaged over each edge's carriers at 300 K", "program": "The DFT code and BoltzTraP2 26.3.1", "known_error": "Without spin–orbit coupling, masses in compounds of Tl, Pb, Bi, Po or At can be far off, and in our tests on two lead chalcogenides were about four times the measured ones or more."}, "notes": ["The layers lie in the ac plane.", "A carrier's mass is the harmonic mean over directions.", "The distance to the next band is the least at one k-point, among the states within 0.1 eV of the edge.", "Spin–orbit coupling on its heavy atoms can change the masses markedly.", "Coordinates of k are in the reciprocal axes of the conventional cell.", "The remaining notes are on the crystal's structure and ground state.", "Nearly all the compounds of At from which the hull is built are copies of like elements' compounds, so a missing competing phase is likelier than usual.", "Spin–orbit coupling, left out unless a result names it, is strong in At. In our r²SCAN tests it raised four astatides' formation energies by 0.2 eV per At atom, lowered KAtF₄'s by as much, and narrowed the astatides' gaps by up to 0.9 eV.", "The gap in r²SCAN+rVV10 is typically 20 to 30% too narrow, by our tests.", "With spin–orbit coupling a gap in r²SCAN+rVV10 is usually too narrow, so it needn't be nearer the real one than the gap without."], "structure": {"cell": {"a": 4.491, "b": 14.499, "c": 10.371}, "sites": [["La", "4c", 0, 0.2427, 0.25], ["At", "4c", 0, 0.5772, 0.25], ["At", "8f", 0, 0.1428, 0.5644]], "relaxed_in": "r²SCAN+rVV10", "starting_structure": "a guess, made by putting other elements into another crystal's structure, with its cell estimated from like compounds, by learned potentials and a fit to DFT's volumes"}, "values": {"electron_mass_mₑ": 1.4, "electron_masses_by_direction_mₑ": {"along a": 1.1, "along c": 1.3, "along b": 2.0}, "electron_mass_within_layers_mₑ": 1.2, "electron_density_of_states_mass_mₑ": 1.6, "effective_density_of_conduction_states_at_300_K_per_cm3": 5.3e+19, "conduction_bottom_at": "zone-boundary point k = (0, 1, 0)", "distance_to_the_next_conduction_band_eV": 0.1, "hole_mass_mₑ": 0.54, "hole_masses_by_direction_mₑ": {"along c": 0.23, "along b": 1.3, "along a": 2.0}, "hole_mass_within_layers_mₑ": 0.42, "hole_density_of_states_mass_mₑ": 0.83, "effective_density_of_valence_states_at_300_K_per_cm3": 1.9e+19, "valence_top_at": "Γ", "distance_to_the_next_valence_band_eV": 0.41}, "ground_state": {"method": "r²SCAN+rVV10", "program": "dft", "energy_above_hull_meV_per_atom": 0, "magnetic_order": "none"}, "run_times": {"this_property": ["r²SCAN+rVV10 single point with band energies, 2 runs (8 atoms, 45 k-points): 35 s (bands at 1 k-point) and 67 s (bands at 40 k-points) on 4 vCPUs (Intel Xeon).", "r²SCAN+rVV10 single point with band energies, 5 runs (8 atoms, 45 k-points): from 31 s (bands at 151 k-points) to 72 s (bands at 320 k-points) on 16 vCPUs, summing to 3.5 min.", "BoltzTraP2, band interpolation and Boltzmann transport (8 atoms, 5 bands, 609 irreducible k-points): 13 s on 4 vCPUs (AMD EPYC).", "Together these used 64 vCPU-minutes."]}}